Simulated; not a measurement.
{"formula": "Mg2Ir5ZnB2", "space_group": "P4/mbm", "property": "electric field gradients and quadrupole couplings", "method": {"name": "r²SCAN", "program": "dft", "known_error": "These runs use's own PAW data, which differ from the ground state's."}, "notes": ["The gradients are for atoms at rest. Vzz is the tensor's principal value of largest size. A coupling is the size of eQVzz/h, for the isotope's tabulated quadrupole moment Q (Stone, IAEA, INDC(NDS)-0833, 2021). A site's number counts its element's sites in the structure's order.", "Spin–orbit coupling is left out, which can move the gradients at and beside Ir. In our tests it moved some heavy elements' by next to nothing, and Bi's in Bi₂Se₃ by over half."], "caution": "Some of these results are doubtful; see the notes after them.", "values": {"sites": {"Mg": {"Vzz_1e21_V_per_m2": -0.46, "asymmetry": 0.16, "isotope": "25Mg", "quadrupole_coupling_size_MHz": 2.19, "highest_NQR_line_MHz": 0.654}, "Ir1": {"Vzz_1e21_V_per_m2": -10.8, "asymmetry": 0.2, "Vzz_axis": "at right angles to c", "isotope": "191Ir", "quadrupole_coupling_size_MHz": 214, "highest_NQR_line_MHz": 108}, "Ir2": {"Vzz_1e21_V_per_m2": 6.87, "asymmetry": 0.57, "Vzz_axis": "at right angles to c", "isotope": "191Ir", "quadrupole_coupling_size_MHz": 135, "highest_NQR_line_MHz": 71.3}, "Zn": {"Vzz_1e21_V_per_m2": 1.28, "asymmetry": 0.0, "isotope": "67Zn", "quadrupole_coupling_size_MHz": 3.77, "highest_NQR_line_MHz": 1.13}, "B": {"Vzz_1e21_V_per_m2": 0.41, "asymmetry": 0.24, "isotope": "11B", "quadrupole_coupling_size_MHz": 0.407, "highest_NQR_line_MHz": 0.205}}}, "structure": {"cell": {"a": 9.39, "c": 2.919}, "sites": [["Mg", "4g", 0.1767, 0.6767, 0], ["Ir", "2c", 0, 0.5, 0.5], ["Ir", "8j", 0.0707, 0.2152, 0.5], ["Zn", "2a", 0, 0, 0], ["B", "4g", 0.373, 0.873, 0]], "relaxed_in": "r²SCAN", "starting_structure": "a calculated one from the Materials Project"}, "ground_state": {"method": "r²SCAN", "program": "dft", "energy_above_hull_meV_per_atom": 0, "magnetic_order": "none"}, "notes_on_the_results": {"notes": ["At Ir1, a coarser mesh of k-points changes the gradient by 9%.", "At Ir2, a coarser mesh of k-points changes the gradient by 10%.", "By Löwdin's projections in the DFT code, Ir1's d orbitals hold 8.07 electrons, and dxy + dx²−y² − (dxz + dyz)/2 − dz² is +0.31, with z along the axis of Vzz; Ir2's d orbitals hold 8.22 electrons, and dxy + dx²−y² − (dxz + dyz)/2 − dz² is −0.27, with z along the axis of Vzz. These counts move charge from anions to cations, so they compare only between sites with like neighbours, and to about 0.03 electron. A positive imbalance makes Vzz more positive, but uneven p orbitals, which aren't counted, often outweigh it.", "The gradient at Ir1 and Ir2 is less sure than the known error says.", "At Mg, Zn and B, a coarser mesh of k-points may change the gradient by up to a quarter, or by 0.04 × 10²¹ V/m² where it is small."]}, "run_times": {"this_property": ["r²SCAN single point with electric field gradients (20 atoms, 700 k-points): 87 s on 4 vCPUs (Intel Xeon).", "r²SCAN single point with electric field gradients on a coarser k-mesh as a check (20 atoms, 352 k-points): 49 s on 4 vCPUs (Intel Xeon).", "r²SCAN single point (20 atoms, 352 k-points): 16 s on 16 vCPUs (AMD EPYC).", "Together these used 13 vCPU-minutes."]}}